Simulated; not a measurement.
{"formula": "Ni(NO3)3", "space_group": "Ima2", "property": "vacancy", "of": {"defect": "N vacancy", "site": ["N", "4b", 0.25, 0.0018, 0.0025], "charge": 0}, "method": {"name": "r²SCAN+U (U = 2.4 eV on Ni) supercell, relaxed in a fixed cell", "program": "dft"}, "notes": ["It is in a ferromagnetic supercell of 104 atoms that repeats every 11.8 Å.", "No start put an electron or a hole on a chosen atom, so a lower state in which one is trapped may have been missed.", "In the compound the chemical potential of N is at most its element's, and wherever it is lower, the vacancy costs less by as much.", "An element's sites are numbered in the order in which the structure lists them.", "The remaining notes are on the crystal's structure and ground state.", "r²SCAN+U can choose the wrong magnetic order, or give one to a crystal that really has none."], "caution": "The crystal's structure or ground state is in some doubt; see the notes after the results.", "values": {"formation_energy_with_its_atom_put_in_its_element_eV": 1.8, "the_same_with_no_atom_moved_eV": 7.72, "element_as": "N₂ molecules", "change_of_net_moment_muB": 1.0}, "structure": {"cell": {"a": 11.747, "b": 8.186, "c": 8.562}, "sites": [["Ni", "4a", 0, 0, 0], ["N", "4b", 0.25, 0.0018, 0.0025], ["N", "8c", 0.0023, 0.7234, 0.2304], ["O", "4b", 0.25, 0.6445, 0.5151], ["O", "8c", 0.0449, 0.6445, 0.6807], ["O", "8c", 0.0471, 0.6792, 0.3593], ["O", "8c", 0.0711, 0.1472, 0.6645], ["O", "8c", 0.1598, 0.0878, 0.9957]], "relaxed_in": "r²SCAN+U (U = 2.4 eV on Ni)", "starting_structure": "a calculated one from the Alexandria database"}, "ground_state": {"method": "r²SCAN+U", "program": "dft", "energy_above_hull_meV_per_atom": 51, "magnetic_order": "ferromagnetic"}, "notes_on_the_results": {"notes": ["Of the sites that DFT relaxed, the cheapest is N1.", "Relaxing moves the nearest atoms: 3 O by between 0.95 Å inwards and 0.12 Å outwards. That counts only the distance from the site, and the whole move is up to 1.43 Å. The distances that shorten by 0.4 Å or more, to under 3.6 Å, are 2 O–O from 2.18 to 1.28 Å and 2 O–O from 4.76 to 3.37 Å.", "A learned potential (PET-OMat) gave DFT its first guesses. It also pushed the atoms around this vacancy to look for other minima, and the lowest that it reached in that way led DFT to a higher form. Also relaxed: N2 from a pushed guess, 0.11 eV higher (its largest move is O's 1.61 Å and its shortest new contact is O–O at 1.23 Å); N2 from its first guess, 0.15 eV higher (its largest move is O's 1.33 Å and its shortest new contact is O–O at 1.28 Å); another N2, 0.15 eV higher (its largest move is O's 1.34 Å and its shortest new contact is O–O at 1.28 Å); N1 from a pushed guess, 0.19 eV higher; N1 from the undistorted crystal, 4.55 eV higher; N2 from the undistorted crystal, 4.62 eV higher. The calculation didn't finish for a second starting structure for another N2, which might be lower.", "The remaining notes are on the crystal's structure and ground state.", "The crystal's relaxation began in space group Cc with 26 atoms in the primitive cell, and ended within 0.03 Å of the higher symmetry of space group Ima2.", "The crystal comes out as a metal with its U, which suits insulators: a U favours moments, and an order of charges or orbitals that would open a gap can be missed."]}, "run_times": {"this_property": ["The learned potential PET-OMat, relaxations of a supercell with a vacancy (103 atoms, 3 defect positions): 8.4 min on 16 vCPUs (AMD EPYC).", "r²SCAN+U relaxation in a fixed cell, 7 runs (12 k-points, spin-polarised): from 36 min (103 atoms, 9 steps) to 4.3 h (103 atoms, 22 steps) on 16 vCPUs, summing to 16 h.", "r²SCAN+U relaxation in a fixed cell, 2 runs (103 atoms, 12 k-points, spin-polarised): 3.9 h (21 steps) and 4.0 h (19 steps) on 32 vCPUs (AMD EPYC).", "r²SCAN+U single point, 3 runs (spin-polarised): from 38 s (26 atoms, 48 k-points) to 10 min (103 atoms, 12 k-points) on 16 vCPUs (AMD EPYC), summing to 18 min.", "r²SCAN+U single point, 7 runs (spin-polarised): from 28 min (103 atoms, 12 k-points) to 94 min (103 atoms, 96 k-points) on 32 vCPUs, summing to 7.5 h.", "r²SCAN+U relaxation in a fixed cell, with its SCF unconverged, 3 runs (103 atoms, 12 k-points, spin-polarised): from 26 min to 68 min (1 step) on 16 vCPUs, summing to 2.0 h.", "r²SCAN+U single point, with its SCF unconverged, 2 runs (103 atoms, 12 k-points, spin-polarised): 27 to 28 min each on 16 vCPUs.", "r²SCAN+U relaxation in a fixed cell, unfinished (103 atoms, 12 k-points, spin-polarised): 5.0 h on 32 vCPUs (AMD EPYC).", "Together these used 955 vCPU-hours.", "Its runs, timed or not, include those on the perfect crystal, but not any shared ones behind its element's energy."]}}